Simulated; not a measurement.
{"formula": "Hg2CdS3", "space_group": "Cc", "property": "a calculation that gave no result", "of": {"calculation": "a search for hops in a learned potential", "settings": {"ion": "S", "by": "interstitial"}}, "method": {"name": "a search for hops in a learned potential, for the crystal as relaxed in r²SCAN+rVV10", "program": "UPET 0.3.1, and the DFT code"}, "caution": "The crystal's structure or ground state is in some doubt; see the notes after the results.", "structure": {"cell": {"a": 7.2, "b": 12.468, "c": 7.207, "beta": 109.52}, "sites": [["Hg", "4a", 0.0004, 0.0831, -0.0008], ["Hg", "4a", 0, 0.2507, 0.5], ["Cd", "4a", 0.4993, 0.0834, 0.4988], ["S", "4a", 0.3727, 0.4163, 0.1234], ["S", "4a", 0.3766, 0.0818, 0.1264], ["S", "4a", 0.3762, 0.249, 0.624]], "relaxed_in": "r²SCAN+rVV10", "starting_structure": "a calculated one from the Alexandria database"}, "ground_state": {"method": "r²SCAN+rVV10", "program": "dft", "energy_above_hull_meV_per_atom": 32, "magnetic_order": "none"}, "notes_on_the_results": {"notes": ["No barrier is given for interstitial S, since the learned potential PET-MAD lets the extra S bond to another, as a neutral atom would and an ion wouldn't, so it may have missed the ion's own hops. So DFT had no sound path to calculate. The search ran in the learned potential PET-MAD, in a supercell of 60 atoms that repeats every 11.8 Å, with the crystal's lattice held. The interstitial and its saddles were then relaxed again in a cell of 300 atoms (19.1 Å), whose energies are given. The potential has no notion of charge. The interstitial can rest in several forms. Form A is a pair of S atoms 2.10 Å apart that share one S3 site. Form B, which is 0.01 eV higher, is a pair of S atoms 2.06 Å apart that share one S1 site. Form C, which is as low, is a pair of S atoms 2.05 Å apart that share one S3 site. Form D, which is 0.01 eV higher, is a pair of S atoms 2.05 Å apart that share one S1 site. Energies are counted from the interstitial's lowest form. The interstitial's lowest hops are one from form B to form D, of 1.16 Å along b, with its saddle at 0.06 eV; one from form A to form C, of 2.04 Å, at 0.08 eV; one from form A to form A, in which 3 atoms move together, by 2.23, 1.39 and 0.92 Å, at 0.26 eV; one from form B to form D, in which 3 atoms move together, by 2.39, 1.14 and 1.10 Å, at 0.26 eV; one from form D to form D, in which 3 atoms move together, by 3.26, 1.14 and 1.06 Å, at 0.26 eV. Of 21 candidate hops, 16 were followed to a saddle, and 2 of those proved to be several hops in a row. The search dropped 2 of the 21 beforehand, for lying over about 5 eV halfway or for sliding to another resting place. As the potential relaxes them, without DFT, the hops that it followed to a saddle cross the crystal along [101] at 0.26 eV. That figure doesn't count as a value. Every barrier, place, length and energy here, but the perfect crystal's, comes from structures that the learned potential relaxed and DFT didn't. In the supercell the potential has 0.21 eV for the saddle that limits its own easiest path, and on the same structures, with no atom moved, a second potential, PET-OMat, has 0.19 eV.", "The remaining notes are on the crystal's structure and ground state.", "In r²SCAN+rVV10, a gap as narrow as this crystal's is often half the real one, or less."]}, "run_times": {"this_calculation": ["The learned potential PET-MAD, relaxations and nudged elastic bands for an interstitial's hops, then single points of the smaller cell in PET-OMat (61 atoms, at least 16 paths, minima and saddles relaxed again with 301 atoms): 2.4 h on 16 vCPUs (AMD EPYC)."]}}